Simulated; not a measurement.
{"formula": "Na3CePr2S6", "space_group": "C2/m", "property": "relaxed structure and formation energy", "method": {"name": "r²SCAN+rVV10", "program": "our DFT code", "known_error": "On compounds with a large volume per atom in our tests, it missed measured formation enthalpies by 0.06 eV per atom and volumes by 1.7% on average. Its competing phases and elements may have used any of our builds. Put on one zero, their energies agreed within 0.13 meV per atom in nine of ten, but about one magnetic run in fifty ended in another state."}, "notes": ["A learned potential took the relaxation's first steps, and DFT finished it. No distortion of lower symmetry was looked for, except any that an order of spins or orbitals brings, so the crystal may be unstable against one.", "The hull is built from a list of measured and predicted phases of these elements, in the same method. Most of those were relaxed by a learned potential and then loosely by DFT, which in a few left the potential's cell as it was.", "A label such as Na1 counts that element's sites, in the structure's order.", "The formation energy is relative to bcc Na, fcc Ce, double hcp Pr and orthorhombic S₈.", "Our list of phases has no other structure of this formula, so none was compared.", "Pr is calculated as trivalent, with its 4f electrons held in the core, so their moment and levels are left out. Its PAW file is pslibrary's, regenerated with an added f projector that was set by agreement with VASP.", "Holding 4f in the core leaves false steps in formation energy from one lanthanide to the next. The energy above the hull mostly cancels these steps. r²SCAN leaves the 4f electron of trivalent Ce at the Fermi level, which can make an insulator a metal. A partly filled 4f shell has several states in r²SCAN, and a calculation can end in one that is up to 0.1 eV per atom above the lowest. A frozen 4f shell overstates the lanthanides' contraction. In our r²SCAN tests against measured cells, insulators' volumes were typically 2% too large with Pr or Nd and 1 to 2% too small with Dy to Tm, against 0.5% too large with Y, La or Lu.", "Beside the open 4f shell of trivalent Ce, Eu or Yb, the gap in r²SCAN+rVV10 usually opens at the 4f levels, and was 4 to 8 times too narrow in our tests on five oxides.", "r²SCAN+rVV10 can choose the wrong magnetic order, or give one to a crystal that really has none.", "The moment on Ce is the spin alone, without the orbital moment, which opposes the spin and is usually larger."], "caution": "Some of these results are doubtful; see the notes after them.", "values": {"formation_energy_eV_per_atom": -2.07, "energy_above_hull_meV_per_atom": 0, "band_gap_eV": 0.61, "gap_is_direct": true, "least_direct_gap_eV": 0.61, "density_g_per_cm3": 3.86, "volume_Å3_per_atom": 24.49, "magnetic_order_without_the_4f_moments_of_Pr": "ferromagnetic", "kind_of_order_is_decided_in_this_method": false, "net_moment_without_the_4f_moments_of_Pr_μB_per_formula_unit": 1.0, "dimensions_of_bonding": 3, "is_polar": false, "nearest_neighbours_Å": {"Ce–S": 2.86, "Pr–S": 2.87, "Na–S": 2.94}, "neighbours": {"Na1": "6 S (4 at 2.94 and 2 at 2.95 Å) [NaS₆ octahedron]", "Na2": "6 S (4 at 2.94 and 2 at 2.95 Å) [NaS₆ octahedron]", "Ce": "6 S at 2.86 Å [CeS₆ octahedron]", "Pr": "6 S at 2.87 Å [PrS₆ octahedron]", "S1": "1 Ce at 2.86 Å, 2 Pr at 2.87 Å and 3 Na (2 at 2.94 and 1 at 2.95 Å)", "S2": "1 Ce at 2.86 Å, 2 Pr at 2.87 Å and 3 Na (2 at 2.94 and 1 at 2.95 Å)"}, "lowest_mixture_of_other_formulas": [{"formula": "NaPrS2", "space_group": "R-3m", "share_of_atoms": 0.667, "formation_energy_eV_per_atom": -2.066, "structure_is_from": "the Materials Project"}, {"formula": "NaCeS2", "space_group": "R-3m", "share_of_atoms": 0.333, "formation_energy_eV_per_atom": -2.076, "structure_is_from": "the Materials Project"}], "energy_above_that_mixture_meV_per_atom": -1}, "structure": {"cell": {"a": 7.181, "b": 12.439, "c": 7.002, "beta": 109.99}, "sites": [["Na", "2a", 0, 0, 0], ["Na", "4g", 0, 0.3334, 0], ["Ce", "2d", 0, 0.5, 0.5], ["Pr", "4h", 0, 0.1667, 0.5], ["S", "4i", 0.2471, 0, 0.7384], ["S", "8j", 0.2457, 0.3338, 0.7387]], "relaxed_in": "r²SCAN+rVV10", "before_relaxation": {"source": "a calculated one from the Alexandria database", "space_group": "C2/m", "cell": {"a": 7.2, "b": 12.472, "c": 7.103, "beta": 109.75}, "sites": [["Na", "2a", 0, 0, 0], ["Na", "4g", 0, 0.3332, 0], ["Ce", "2d", 0, 0.5, 0.5], ["Pr", "4h", 0, 0.1666, 0.5], ["S", "4i", 0.2473, 0, 0.7337], ["S", "8j", 0.2434, 0.3347, 0.7343]]}}, "notes_on_the_results": {"notes": ["Through its 6 S, each Na shares edges with 6 Na, 2 Ce and 4 Pr, and corners with 2 Ce and 4 Pr. Through its 6 S, Ce shares edges with 6 Na and 6 Pr, and corners with 6 Na. Through its 6 S, Pr shares edges with 6 Na, 3 Ce and 3 Pr, and corners with 6 Na.", "The magnetic order is undecided, since the lowest states are too close to rank with confidence. The spins lie 7.0 Å or more apart and hardly couple, so they would be paramagnetic at all but the lowest temperatures.", "The band gap is direct, at the zone-boundary point k = (0, 1, 0). Both edges of the gap belong to the majority spin. The valence bands are as high at Γ, to within 0.01 eV. The conduction bands are as low at the zone-boundary point k = (0.5, 0.5, −0.5), to within 0.01 eV. Here k is in the reciprocal axes of the conventional cell."]}, "run_times": {"relaxation_and_ground_state": ["The learned potential PET-OMat, first guess at the structure, which DFT may not use (12 atoms): 7 s on 4 vCPUs (AMD EPYC).", "Our DFT code, r²SCAN+rVV10 single point, 2 runs (12 atoms): 18 s (4×4×4 k-mesh, light settings) and 31 s (36 k-points, spin-polarised) on 4 vCPUs (Intel Xeon).", "Our DFT code, r²SCAN+rVV10 single point, 10 runs (spin-polarised): from 7 s (12 atoms, 135 k-points) to 43 s (24 atoms, 80 k-points) on 16 vCPUs, summing to 2.8 min.", "Our DFT code, r²SCAN+rVV10 relaxation (12 atoms, 4×4×4 k-mesh, spin-polarised, 5 steps): 9 s on 16 vCPUs (AMD EPYC).", "Our DFT code, r²SCAN+rVV10 single point with band energies, 3 runs (12 atoms, 160 k-points, spin-polarised): from 10 s (bands at 53 k-points) to 43 s (bands at 147 k-points) on 16 vCPUs, summing to 83 s.", "Together these used 73 vCPU-minutes."]}}